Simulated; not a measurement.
{"formula": "SnGeS3", "space_group": "P2_1/c", "property": "self-trapping of a carrier as a small polaron", "of": {"carrier": "hole"}, "method": {"name": "r²SCAN+rVV10 supercell at one k-point, searched from several distortions in PBEsol, with the carrier's self-interaction avoided by taking its energy from an orbital of the distorted, neutral cell and its forces from a run with a twentieth of it, and corrected for the cell's size", "program": "VASP 6.6.1, with our DFT code for the permittivities, and pydefect 0.10.1 for the correction", "known_error": "In 34 cases in oxides and halides, of which only three were free holes, it agreed with measurement on whether a carrier traps itself."}, "notes": ["A starting distortion around a single atom was calculated for S and Sn, and for no other element.", "The values leave out spin–orbit coupling.", "The remaining notes are on the crystal's structure and ground state.", "The gap in r²SCAN+rVV10 is typically 20 to 30% too narrow, by our tests."], "caution": "The crystal's structure or ground state is in some doubt; see the notes after the results.", "values": {"trapping_energy_eV": 0.0}, "structure": {"cell": {"a": 7.312, "b": 10.14, "c": 6.849, "beta": 105.2}, "sites": [["Sn", "4e", 0.1234, 0.0802, 0.2743], ["Ge", "4e", 0.3177, 0.7093, 0.4966], ["S", "4e", 0.0529, 0.6769, 0.9196], ["S", "4e", 0.2225, 0.5054, 0.415], ["S", "4e", 0.4907, 0.2159, 0.6873]], "relaxed_in": "r²SCAN+rVV10", "starting_structure": "a measured one from the Crystallography Open Database"}, "ground_state": {"method": "r²SCAN+rVV10", "program": "our DFT code", "energy_above_hull_meV_per_atom": 0, "magnetic_order": "none"}, "notes_on_the_results": {"notes": ["The supercell has 60 atoms, and its images lie 10.1 Å apart. In that cell, at one mean-value k-point, away from Γ, VASP relaxed six starting distortions with PBEsol, and then with r²SCAN+rVV10 the lowest that stayed localised and the likeliest that didn't. In r²SCAN+rVV10, at that k-point, the undistorted cell's highest filled orbital is 60% on S and 37% on Sn, counting only what lies within spheres about the atoms. The hole's level is the energy of the highest filled orbital of the distorted, neutral cell.", "A localised hole is only metastable, and costs 0.03 eV more than a free one at the valence-band top. So the trapping energy is given as 0, though that cost is within this method's error. Its level lies 0.49 eV above that edge, and the distortion costs 0.52 eV.", "31% of its orbital is on one Sn, with 39% in all on four S and 7% on another Sn, up to 5.3 Å away. The first Sn's 5 bonds to S, of 2.64 to 2.93 Å, shorten by between 0.07 and 0.19 Å. The Sn moves 0.25 Å relative to those neighbours.", "These energies already include pydefect's correction for the cell's small size, mostly for the ions' polarisation beyond it. It lowers the hole's energy by 0.19 eV and deepens its level by 0.36 eV, but those parts depend on the supercell, and only the totals belong to the crystal. The correction uses a high-frequency permittivity of 6.4 to 7.6 by axis, and a static permittivity of 9 to 57 by axis.", "The remaining notes are on the crystal's structure and ground state.", "Learned potentials relaxed some other structures of this formula and put them higher, and DFT didn't calculate them, so one may still be lower."]}, "run_times": {"this_property": ["Our DFT code, r²SCAN single point (20 atoms, 20 k-points): 8 s on 4 vCPUs (AMD EPYC).", "Our DFT code, r²SCAN single point (20 atoms, 90 k-points): 15 s on 16 vCPUs (AMD EPYC).", "Our DFT code, r²SCAN single point with band energies, 2 runs (20 atoms, 20 k-points): 9 s (bands at 30 k-points) and 16 s (bands at 78 k-points) on 16 vCPUs (AMD EPYC).", "Our DFT code, r²SCAN single point with band energies (20 atoms, 20 k-points, bands at 10 k-points): 10 s on 4 vCPUs (AMD EPYC).", "Our DFT code, r²SCAN DFPT Γ-point phonons, permittivity and Born charges with their ground state (20 atoms, 32 k-points, further k-points of its own for the field's response): 88 s on 16 vCPUs (AMD EPYC).", "Our DFT code, r²SCAN DFPT Γ-point phonons with their ground state (20 atoms, 120 k-points): 2.5 min on 16 vCPUs (AMD EPYC).", "pydefect, finite-size charge corrections, 4 runs: 5 to 14 s each on 4 vCPUs (AMD EPYC), summing to 36 s."]}}